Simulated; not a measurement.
{"formula": "Zn2GaPN4", "space_group": "I-4", "property": "point defect", "of": {"defect": "interstitial N"}, "method": {"name": "r²SCAN supercell at one k-point, searched from several starting structures in PBEsol, relaxed in VASP, given its energies by single points in our DFT code, corrected for its size, and set against HSE06's band edges", "program": "VASP 6.6.1 for the supercells' structures, with our DFT code for their energies, our DFT code for the band edges and the permittivity, and pydefect 0.10.1 for the correction", "known_error": "This sort of defect wasn't checked systematically, but donors' levels deeper than 0.1 eV were 0.4 eV from measured ones on average, and anion vacancies' 0.6 eV; formation energies were 0.5 eV off for Schottky and Frenkel pairs, nearly all in halides, and a like calculation of neutral oxygen vacancies was 0.8 eV off. All those tests but the oxygen vacancies' had VASP's energies for the supercells, and not our DFT code's. The cells weren't relaxed again in our DFT code, which would usually change the energies only slightly. A capture's relaxation and emission peak are more sensitive to that."}, "notes": ["Charges from +3 to −3 were calculated, in a supercell of 80 atoms whose images lie 9.6 Å apart. There, at one mean-value k-point, away from Γ, VASP relaxed 23 defect structures with PBEsol, and then, with r²SCAN, the best at each charge that the defect held. A relaxation stops, often at its first step in the second functional, once it is predicted to gain under 4 meV more in the first or 8 meV in the second, and that gain is counted. One that runs out of steps may have up to 50 meV left. The size correction (after Kumagai and Oba) uses a static permittivity of 9.9 to 10.0 by axis.", "Each charge's spin was chosen in PBEsol, at a k-point that splits degenerate levels, so a higher one may be the true one. Only its likeliest places were calculated, so a lower one may have been missed. Only the nearest neighbours are listed, so longer bonds may be left out. HSE06 often makes so wide a gap too narrow, by a few tenths of an eV or, in the widest, by over 2 eV, so levels may lie further from one edge or both than is given, and one just inside the true gap may be missed. The edges' error also passes into the formation energies of charged states, and of those with a shallow or localised carrier.", "The remaining notes are on the crystal's structure and ground state.", "The gap in r²SCAN is typically 20 to 30% too narrow, by our tests."], "caution": "Some of these results are doubtful; see the notes after them.", "values": {"host_band_gap_eV": 3.88, "stable_charges": null, "transition_levels": [{"charges": "+2/+1", "above_valence_band_eV": null, "below_conduction_band_eV": null}, {"charges": "+1/0", "above_valence_band_eV": 1.94, "below_conduction_band_eV": 1.94}, {"charges": "0/-1", "above_valence_band_eV": 2.74, "below_conduction_band_eV": 1.14}], "formation_energy_with_fermi_level_at_valence_band_top_eV": {"+2": null, "+1": 3.73, "0": 5.67, "-1": 8.41}, "formation_energy_with_fermi_level_in_mid_gap_eV": 5.67, "growth_for_these_energies": {"chemical_potentials_from_elements_at_0_K_eV": {"N": -0.92}, "in_equilibrium_with": ["elemental Zn", "solid GaN from the Materials Project", "solid Zn₃P₂ from the Materials Project"]}, "unpaired_electrons": {"+2": 1, "+1": 2, "0": 1, "-1": 0}, "capture_of_a_carrier": {"charge_before": 1, "captures": "electron", "zero_phonon_line_eV": 1.94, "relaxation_energy_eV": 0.91, "mean_phonon_energy_meV": 76, "huang_rhys_factor": null, "classical_barrier_to_nonradiative_capture_eV": 0.29, "emission_peak_if_radiative_eV": 1.03, "emission_width_at_300_K_eV": 0.65}}, "structure": {"cell": {"a": 4.471, "c": 8.479}, "sites": [["Zn", "2a", 0, 0, 0], ["Zn", "2c", 0, 0.5, 0.25], ["Ga", "2b", 0, 0, 0.5], ["P", "2d", 0, 0.5, 0.75], ["N", "8g", 0.2047, 0.7216, 0.6363]], "relaxed_in": "r²SCAN", "starting_structure": "a calculated one from the Alexandria database"}, "ground_state": {"method": "r²SCAN", "program": "our DFT code", "energy_above_hull_meV_per_atom": 12, "magnetic_order": "none"}, "notes_on_the_results": {"notes": ["Aligned by the mean electrostatic potential, HSE06's valence-band top lies 0.68 eV below r²SCAN's, and its conduction-band bottom 0.31 eV above r²SCAN's, whose gap is 2.89 eV with the supercell's settings. Unless it is said below, a deep level stays put while those edges move, so its depth changes by that edge's shift.", "The formation energies and levels are from single points in our DFT code with r²SCAN, at the same k-point, on the structures that VASP relaxed: the perfect cell's and the defect's at charges of +3, +2, +1, 0, −1, −2 and −3, and also as the trapped hole distorts it. The elements' energies are our DFT code's too, as the chemical potentials are. The structures, the spins, the orbitals that decide which states count and the relaxation that follows a capture are VASP's. So are r²SCAN's own gap and band edges above.", "At a charge of −1, it has 1 N at 1.48 Å, and one N atom has moved 0.8 Å away from it. At a charge of 0, with one unpaired electron and 77% of the atoms' spin on two N, it has 1 N at 1.38 Å. At a charge of +1, with two unpaired electrons and 74% of the atoms' spin on two N, it has 1 N at 1.28 Å. At a charge of +2, with one unpaired electron and 62% of the atoms' spin on one N, it has 1 N at 1.21 Å.", "By these energies the crystal can't form from N₂ at 1000 K and 1 bar (−1.03 eV for N), so the growth that needs the least of that gas is taken, whether or not it is the best. From its element at 0 K, whatever else that would form, it costs 0.92 eV less.", "At a charge of +1 the defect can capture an electron from the conduction-band bottom, which frees 1.94 eV. The atoms then move, by 4.1 amu^½ Å in mass-weighted distance, and give 0.91 eV to phonons, so the emission peaks at 1.03 eV. Of that relaxation, 0.20 eV is the correction for the cell's size, mostly for the ions' polarisation beyond it. The motion and its forces are only those within the cell. By the forces that set off that motion, the phonons' mean energy is 76 meV, and so the Huang–Rhys factor is 12. That makes the band 0.62 eV wide at half its height in the cold, and 0.65 eV at 300 K. The two states' parabolas cross 0.29 eV up, which is the classical barrier to capture without light. Any error in HSE06's gap passes into these energies. Stiff modes rule the phonons' mean energy, and far softer ones the atoms' motion, so that Huang–Rhys factor can't be trusted. In our tests in GaN, this method's emission peaks were 0.15 to 0.9 eV too low.", "This method gives each carrier all of its band edge's move from r²SCAN to HSE06, or none of it, though a carrier may really take a part. Carriers that several atoms near the defect share are given none, which may leave the calculated state too low at a charge of +3 and +2. So the energy at a charge of +3 or +2 turns on that, and isn't settled. That leaves the list of stable charges and the level (+2/+1) unsettled.", "These numbers aren't settled, and are only for information. The charges that came out stable are +2, +1, 0 and −1. With the Fermi level at the valence-band top, the formation energy came out at 2.98 eV at a charge of +3 and 2.87 eV at +2. Counted from the valence-band top, the runs put the level (+2/+1) at 0.86 eV.", "With the Fermi level at the valence-band top, the formation energy is 13.36 eV at a charge of −2 and 17.17 eV at −3. By these runs those charges are never stable, and in a larger cell the defect may not keep them.", "The remaining notes are on the crystal's structure and ground state.", "The crystal lies 12 meV per atom above another structure of this formula, one from our own calculations in space group Pc."]}, "run_times": {"this_property": ["Our DFT code, r²SCAN single point, 10 runs: from 6 s (8 atoms, 5×5×5 k-mesh) to 47 s (81 atoms, 1 k-point, spin-polarised, charged cell) on 4 vCPUs, summing to 4.9 min.", "Our DFT code, HSE06 single point with band energies (8 atoms, 5×5×5 k-mesh, bands at 3 k-points): 32 s on 16 vCPUs (AMD EPYC).", "Our DFT code, r²SCAN single point with band energies, 2 runs (8 atoms, 245 k-points): 9 s (bands at 4 k-points) and 24 s (bands at 20 k-points) on 4 vCPUs.", "Our DFT code, r²SCAN DFPT Γ-point phonons, permittivity and Born charges with their ground state (8 atoms, 5×5×5 k-mesh, further k-points of its own for the field's response): 9 s on 16 vCPUs (AMD EPYC).", "pydefect, finite-size charge corrections, 34 runs: 1 to 3 s each on 4 vCPUs (AMD EPYC), summing to 83 s.", "Its runs, timed or not, include those on the perfect crystal, and any on an element, but not those behind its hull of competing phases."]}}